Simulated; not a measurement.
{"formula": "K3NpF6", "space_group": "P2_1/c", "property": "band gap", "method": {"name": "HSE06, without phonons or spin–orbit coupling", "program": "dft", "known_error": "We have no test on such magnets, and in our tests on four magnetic dioxides of actinides HSE06 missed the measured gap by 0.3 eV on average."}, "notes": ["Spin–orbit coupling, which is left out, splits a partly filled f shell, and may change this gap markedly.", "Coordinates of k are in the reciprocal axes of the conventional cell.", "The remaining notes are on the crystal's structure and ground state.", "A partly filled 5f shell has several states in r²SCAN, and a calculation can end in one that is up to 0.1 eV per atom above the lowest, with another gap and another ranking of the magnetic orders.", "The ground state's moments on neptunium are the spins alone, without the orbital moments that spin–orbit coupling brings. The real moments on neptunium, and their order, may be quite different, or they may vanish.", "r²SCAN puts the filled 5f levels of neptunium too high and the empty ones too low, so the real gap may be much wider than r²SCAN's, as it was by 1.5 to 2 eV in our tests of three dioxides.", "r²SCAN can choose the wrong magnetic order, or give one to a crystal that really has none."], "caution": "The crystal's structure or ground state is in some doubt; see the notes after the results.", "structure": {"cell": {"a": 6.417, "b": 6.663, "c": 10.907, "beta": 122.76}, "sites": [["K", "2a", 0, 0, 0], ["K", "4e", 0.2109, 0.0577, 0.7388], ["Np", "2d", 0.5, 0, 0.5], ["F", "4e", 0.1543, 0.1835, 0.4412], ["F", "4e", 0.2297, 0.7293, 0.4117], ["F", "4e", 0.4011, 0.0737, 0.2667]], "relaxed_in": "r²SCAN", "starting_structure": "a calculated one from the Alexandria database"}, "values": {"band_gap_eV": 2.64, "gap_type": "direct", "valence_top_at": "Γ", "conduction_bottom_at": "Γ", "least_direct_gap_eV": 2.64, "band_gap_with_spin_orbit_eV": null}, "ground_state": {"method": "r²SCAN", "program": "dft", "energy_above_hull_meV_per_atom": 44, "band_gap_eV": 1.27, "band_gap_with_spin_orbit_eV": 0.94, "magnetic_order": "ferromagnetic", "kind_of_order_is_decided_in_this_method": false}, "notes_on_the_results": {"notes": ["Both edges belong to the majority spin.", "The valence bands are as high at the zone-boundary point k = (0.5, 0, 0), to within 0.01 eV.", "HSE06 with spin–orbit coupling isn't set up here for magnets. The change that the coupling makes in r²SCAN would leave a gap of 2.31 eV, but what it does to this partly filled shell there needn't hold in HSE06.", "The remaining notes are on the crystal's structure and ground state.", "The magnetic order is undecided, since the lowest states are too close to rank with confidence.", "The gap depends on the order: in r²SCAN and on the same k-points, another state, with opposed spins and no net moment, has a gap that is 0.06 eV wider."]}, "run_times": {"this_property": ["HSE06 single point with band energies (20 atoms, 24 k-points, bands at 5 k-points, spin-polarised): 17 min on 16 vCPUs (Intel Xeon).", "PBEsol+U single point, 2 runs (20 atoms, 8 k-points, spin-polarised): 18 to 39 s each on 4 vCPUs (Intel Xeon).", "PBEsol+U search for the lowest filling of the orbitals (20 atoms, 8 k-points, spin-polarised, light settings): 2.1 min on 4 vCPUs (Intel Xeon).", "HSE06 single point with band energies, with its SCF unconverged, 2 runs (20 atoms, 24 k-points, bands at 5 k-points, spin-polarised): 3.0 to 6.1 min each on 16 vCPUs (Intel Xeon).", "Together these used 7.2 vCPU-hours."]}}